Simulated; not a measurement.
{"formula": "Fe5Rh4Pd", "space_group": "P4/mmm", "property": "electric field gradients and quadrupole couplings", "method": {"name": "r²SCAN", "program": "our DFT code", "known_error": "In our tests on 74 crystals, none a known magnet or with a U, 83 quadrupole couplings lay typically 10% from the measured ones, but small ones can be far off, and in four salts with nearly degenerate d orbitals Fe's Mössbauer splittings were mostly 1.6 to 3 times too large."}, "notes": ["The gradients are for atoms at rest. Vzz is the tensor's principal value of largest size. A coupling is the size of eQVzz/h, for the isotope's tabulated quadrupole moment Q (Stone, IAEA, INDC(NDS)-0833, 2021). A site's number counts its element's sites in the structure's order.", "The gradient at Pd is what is left of large parts that cancel. In our repeats of gradients over 0.3 × 10²¹ V/m² that passed our other checks, our DFT code's and VASP's sizes differed by over a quarter at 3 of 36 sites of Pd and 12 of 55 of Pt.", "The gradients are those of the magnetic state, whose order, uneven filling of the orbitals or slight distortion can give a site a gradient or an asymmetry that the structure's symmetry forbids. Where it makes a site's atoms differ, the largest is given. An NQR line leaves out the hyperfine field of that order, which would split it.", "The remaining notes are on the crystal's structure and ground state.", "r²SCAN puts the magnetic metals Cr, Fe and Co too low in energy beside many of their compounds, so one that has been made can seem unstable, most of all where that element is among its competing phases.", "r²SCAN can give a metal moments that are too large, or that the real one lacks, and can choose the wrong order."], "caution": "Some of these results are doubtful; see the notes after them.", "values": {"sites": {"Fe1": {"Vzz_1e21_V_per_m2": -0.02}, "Fe2": {"Vzz_1e21_V_per_m2": -0.35, "asymmetry": 0.0}, "Fe3": {"Vzz_1e21_V_per_m2": 0.57, "asymmetry": 0.0}, "Rh1": {"Vzz_1e21_V_per_m2": -0.24, "asymmetry": 0.0}, "Rh2": {"Vzz_1e21_V_per_m2": 0.65, "asymmetry": 0.0}, "Pd": {"Vzz_1e21_V_per_m2": 1.5, "asymmetry": 0.0, "Vzz_axis": "along c", "isotope": "105Pd", "quadrupole_coupling_size_MHz": 24.0, "highest_NQR_line_MHz": 7.19}}}, "structure": {"cell": {"a": 3.002, "c": 14.984}, "sites": [["Fe", "1a", 0, 0, 0], ["Fe", "2g", 0, 0, 0.1988], ["Fe", "2g", 0, 0, 0.3968], ["Rh", "2h", 0.5, 0.5, 0.0996], ["Rh", "2h", 0.5, 0.5, 0.299], ["Pd", "1d", 0.5, 0.5, 0.5]], "relaxed_in": "r²SCAN", "starting_structure": "a calculated one from the Alexandria database"}, "ground_state": {"method": "r²SCAN", "program": "our DFT code", "energy_above_hull_meV_per_atom": 34, "magnetic_order": "ferromagnetic", "kind_of_order_is_decided_in_this_method": false}, "notes_on_the_results": {"notes": ["By Löwdin's projections, Pd's d orbitals hold 9.38 electrons, and dxy + dx²−y² − (dxz + dyz)/2 − dz² is +0.05, with z along the axis of Vzz. These counts move charge from anions to cations, so they compare only between sites with like neighbours, and to about 0.03 electron. A positive imbalance makes Vzz more positive, but uneven p orbitals, which aren't counted, often outweigh it.", "At Fe1, Fe2, Fe3, Rh1 and Rh2, a coarser mesh of k-points may change the gradient by up to a quarter, or by 0.04 × 10²¹ V/m² where it is small.", "At Fe1 the asymmetry comes out as 0.00. Only Vzz is given as a value, and it shows only that the gradient is near zero, since in a metal so small a one may be mostly the k-mesh's noise.", "The remaining notes are on the crystal's structure and ground state.", "The crystal's relaxation moved far from the starting structure.", "The magnetic order is undecided, since the lowest states are too close to rank with confidence.", "The ground state leaves out spin–orbit coupling, which is strong on Rh, and can change or remove the moments, and with them the order and any gap."]}, "run_times": {"this_property": ["Our DFT code, r²SCAN single point with electric field gradients, 2 runs (10 atoms, spin-polarised): 70 s (2,888 k-points) and 85 s (1,350 k-points) on 16 vCPUs.", "Our DFT code, r²SCAN single point (10 atoms, 676 k-points, spin-polarised): 51 s on 16 vCPUs (Intel Xeon).", "Together these used 55 vCPU-minutes."]}}